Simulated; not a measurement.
{"formula": "Tl2PtS2", "space_group": "Pbam", "property": "orbital make-up of the electronic states", "method": {"name": "r²SCAN, with Löwdin's projections of the states", "program": "our DFT code", "known_error": "In our tests on 61 crystals, our DFT code and VASP agreed within 0.05 eV on a centre and 1 point on a share nine times in ten, but another choice of orbitals often changes a share by 10 to 60% of itself, and typically moves a centre by 0.1 eV, or by 0.3 for an early metal's d and 0.7 for a metal's p."}, "notes": ["Our DFT code projects the states on free atoms' orbitals, made orthogonal by Löwdin's method, and our own script averages over energy, so counts and shares are approximate.", "A shell's centre is the mean energy of the middle 80% of its filled states, over all its element's atoms, and its marks are the means around their 10% and 90% points. Its count includes its share of the bonds, so a formally empty shell has one too.", "Energies are from the valence-band top, and states are counted down to −12 eV, or −17 for Tl 6s, Tl 6p and S 3p. A shell may have gaps between its marks, so its centre is a mean and needn't be a level. Weight in a distant band can pull a mark far out, and the centre too.", "The shares of the highest filled and the lowest empty state are means over any states that are degenerate with them. Those within 0.3 eV can differ, since a flatter band nearby can outweigh that state.", "The rest of the states lies in shells that aren't named, such as most elements' outer s, or in no orbital, as between the atoms. Most metals' empty p shells aren't projected on, so their neighbours' counts and shares take in part of that weight.", "These states are calculated without spin–orbit coupling, which would split Pt 5d and Tl 6p, and could mix or swap the make-up of the band edges.", "The remaining notes are on the crystal's structure and ground state.", "With spin–orbit coupling a gap in r²SCAN is usually too narrow, so it needn't be nearer the real one than the gap without."], "caution": "The crystal's structure or ground state is in some doubt; see the notes after the results.", "values": {"filled_shells": {"Tl 6s": {"electrons_per_atom": 1.8, "centre_eV": -5.62, "lower_mark_eV": -7.6, "upper_mark_eV": -1.9}, "Tl 6p": {"electrons_per_atom": 1.0, "centre_eV": null, "lower_mark_eV": null, "upper_mark_eV": -1.5}, "Pt 5d": {"electrons_per_atom": 8.6, "centre_eV": -3.58, "lower_mark_eV": -6.0, "upper_mark_eV": -1.4}, "S 3p": {"electrons_per_atom": 4.5, "centre_eV": -3.66, "lower_mark_eV": -6.7, "upper_mark_eV": -1.2}}, "shares_within_0.3_eV_of_the_valence_band_top_percent": {"S 3p": 57, "Pt 5d": 28, "Tl 6s": 10, "Tl 6p": 3, "the rest": 2}, "shares_within_0.3_eV_of_the_conduction_band_bottom_percent": {"Tl 6p": 63, "Pt 5d": 11, "S 3p": 8, "Tl 6s": 1, "the rest": 16}, "shares_of_the_highest_filled_state_percent": {"S 3p": 59, "Pt 5d": 28, "Tl 6s": 10, "Tl 6p": 1, "the rest": 2}, "shares_of_the_lowest_empty_state_percent": {"Tl 6p": 67, "Pt 5d": 11, "S 3p": 3, "the rest": 19}}, "structure": {"cell": {"a": 6.107, "b": 11.181, "c": 3.562}, "sites": [["Tl", "4g", 0.0982, 0.344, 0], ["Pt", "2a", 0, 0, 0], ["S", "4h", 0.1652, 0.1062, 0.5]], "relaxed_in": "r²SCAN", "starting_structure": "a calculated one from the Alexandria database"}, "ground_state": {"method": "r²SCAN", "program": "our DFT code", "energy_above_hull_meV_per_atom": 29, "magnetic_order": "none"}, "notes_on_the_results": {"notes": ["Part of Tl 6p lies far down, among the s bands, which pull its lower mark down to −13.0 eV, and can pull its centre too, which comes out at −5.11 eV, so neither is given as a value.", "The remaining notes are on the crystal's structure and ground state.", "Without spin–orbit coupling, a narrow gap in r²SCAN of a compound of Sb, Te, Hg or Tl can be too wide as well as too narrow."]}, "run_times": {"this_property": ["Our DFT code, r²SCAN single point with density of states (10 atoms, 120 k-points, 720-point k-mesh for the density of states): 12 s on 16 vCPUs (Intel Xeon)."]}}